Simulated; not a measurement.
{"formula": "NaV3Br8", "space_group": "R-3m", "property": "magnetocrystalline anisotropy and orbital moments", "method": {"name": "r²SCAN with spin–orbit coupling, by second variation with a local stand-in for r²SCAN's exchange–correlation kernel in the spins' response", "program": "dft", "known_error": "On 20 ferromagnetic metals in our tests, given their measured structures and orders, it had the measured easy direction for 15 and the anisotropy constant within a factor of two for 10, but another order can reverse its sign."}, "notes": ["The finest k-mesh has 1,000 points, with 174 empty bands and a smearing of 0.1 eV.", "An element's sites are numbered as they come in the structure.", "The remaining notes are on the crystal's structure and ground state.", "r²SCAN+U+rVV10 can choose the wrong magnetic order, or give one to a crystal that really has none."], "caution": "The crystal's structure or ground state is in some doubt; see the notes after the results.", "values": {"anisotropy_constant_MJ_per_m3": null}, "structure": {"cell": {"a": 7.708, "c": 18.429}, "sites": [["Na", "3a", 0, 0, 0], ["V", "9e", 0.5, 0, 0], ["Br", "6c", 0, 0, 0.2528], ["Br", "18h", 0.1554, 0.8446, 0.5872]], "relaxed_in": "r²SCAN+U+rVV10 (U = 1 eV on V)", "starting_structure": "a guess, made by putting other elements into another crystal's structure, and relaxing or resizing it with learned potentials"}, "ground_state": {"method": "r²SCAN+U+rVV10", "program": "dft", "energy_above_hull_meV_per_atom": 21, "magnetic_order": "ferromagnetic"}, "notes_on_the_results": {"notes": ["None of the figures below is given as a value, since it is an oxide or a halide that comes out as a metal, which is often false and then spoils the anisotropy.", "Spin–orbit coupling is added to the collinear state by second variation. In r²SCAN the spin moments within atomic spheres are V 2.36 μB. This calculation leaves out the U, so its moments and gap differ from the ground state's. The net spin moment gives μ₀M = 0.30 T.", "The spins come out lying in the plane at right angles to c. Along c they cost 0.050 meV per magnetic atom more, so K = −0.077 MJ/m³, to within about 0.027 from the k-points and their smearing.", "Orbital moments within atomic spheres, in second variation, with the spins along c and then along [1 −1 0], and positive where parallel to the atom's spin: V −0.020 and −0.025; Br2 0.002 and 0.003 μB.", "The remaining notes are on the crystal's structure and ground state.", "The crystal's relaxation began in space group C2/m with 12 atoms in the primitive cell, and ended within 0.03 Å of the higher symmetry of space group R-3m.", "The ground state's Fermi level lies about 0.2 eV below a gap of about 2.1 eV, with 1 hole between them for every 12 atoms.", "The crystal comes out as a metal with its U, which suits insulators: a U favours moments, and an order of charges or orbitals that would open a gap can be missed."]}, "run_times": {"this_property": ["r²SCAN single point with force-theorem magnetic anisotropy, 2 runs (12 atoms, 5×5×5 k-mesh, spin-polarised): 73 s and 5.9 min (10×10×10 k-mesh for the non-self-consistent bands) on 16 vCPUs (Intel Xeon).", "pymatgen, Ewald sums of magnetic dipoles: 2 s on 4 vCPUs (AMD EPYC).", "Together these used 1.9 vCPU-hours."]}}